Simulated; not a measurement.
{"formula": "BaRhZn4", "space_group": "Pmma", "property": "optical response and colour of a metal", "method": {"name": "r²SCAN", "program": "dft", "known_error": "In our tests on 21 metals, its reflectance near 633 nm missed the measured one by 4 percentage points in the median, but by 19 to 28 in copper, TiN and AuAl₂, and in an earlier test by 38 in VN."}, "notes": ["The spectrum is that of independent particles, without local fields or spin–orbit coupling. The free electrons' damping isn't calculated, but taken as 0.1 eV. The transitions between bands are smeared by 0.1 eV, and their lifetimes, which would smooth peaks and dips, are left out.", "A reflectance is a flat surface's at normal incidence, and the colour is that of its mirror reflection in daylight. They and ε are means over polarisations. The film is free-standing and has that mean ε, and the sunlight is AM1.5G. The sphere is far smaller than the wavelength, and a value for a range is a mean over photon energy.", "The lowest plasmon is taken as the first energy at which ε₁ rises through zero with an ε₂ under 2, or under 5 if that zero is sharp. The strongest peak of energy loss can lie far higher. Over 8 eV ε₁ often grazes zero, so the plasmon can be many eV wide, and another zero could have counted. Its energy hasn't been tested against measurement."], "caution": "The crystal's structure or ground state is in some doubt; see the notes after the results.", "structure": {"cell": {"a": 7.958, "b": 4.043, "c": 7.662}, "sites": [["Ba", "2e", 0.25, 0, 0.4112], ["Rh", "2e", 0.25, 0, 0.8113], ["Zn", "2a", 0, 0, 0], ["Zn", "2f", 0.25, 0.5, 0.0478], ["Zn", "4j", 0.0564, 0.5, 0.7665]], "relaxed_in": "r²SCAN", "starting_structure": "a guess, made by putting other elements into a known structure and scaling its cell"}, "values": {"unscreened_plasma_energy_of_free_electrons_eV": 3.85, "least_unscreened_plasma_energy_over_polarisations_eV": 2.96, "polarisation_of_plasmon_and_onset": "along b", "lowest_plasmon_eV": 10.62, "interband_onset_eV": null, "reflectance_percent": {"450 nm": 51, "550 nm": 51, "633 nm": 60, "650 nm": 61}, "permittivity_at_633_nm": {"ε1": -7.8, "ε2": 13}, "interband_ε2": {"0.5 eV": 84, "0.75 eV": 47, "1 eV": 36, "1.25 eV": 28, "1.5 eV": 21, "2 eV": 12, "3 eV": 9.2, "5 eV": 5.3}, "plasmonic_quality_−ε1/ε2_at_633_nm": 0.58, "colour_CIELAB": {"L*": 78, "a*": 4, "b*": 3, "C*": 5}, "sunlight_absorbed_by_an_opaque_piece_percent": 38, "daylight_through_a_10_nm_film_percent": 36, "width_of_hyperbolic_range_eV": 0.0, "absorption_of_a_small_sphere_in_water_um2_per_um3": {"400 to 700 nm": 23, "700 to 1350 nm": 5.7}, "mean_interband_ε2_from_800_to_2500_nm": 39}, "ground_state": {"method": "r²SCAN", "program": "dft", "energy_above_hull_meV_per_atom": 66, "magnetic_order": "none"}, "notes_on_the_results": {"notes": ["The free electrons' plasma energy is 3.85 eV (3.9 along a, 4.5 along b and 3.0 along c). The plasmon is given for light polarised along b, where the crystal conducts best. With the transitions between bands, the lowest plasmon lies at 10.62 eV, where that polarisation's ε₁ rises through zero and ε₂, with the free electrons' part, is 0.97.", "For light polarised along b, the ε₂ of the transitions between bands is already over 1 at 0.3 eV, the lowest energy that is looked at, so no onset is given. A clear window, in which it stays under 1 just above the plasmon, is looked for only where the plasmon lies under 5 eV.", "At 633 nm, by axis, ε is −4.3 + 9.6i along a, −14 + 15i along b and −5.3 + 16i along c. Depending on the polarisation, it reflects 53% along a, 71% along b and 57% along c, a contrast of 18 points.", "The absorption of a small sphere of it in water has no strong, clear peak between 0.5 and 5 eV, but rises to 103 μm² per μm³ by 5 eV. The sphere's plasmon needs ε₁ near −3.5 and a small ε₂.", "From 3.38 eV to 4.42 eV, ε₁ is negative for one polarisation and positive for another, and that is the widest of several such stretches. But to count as hyperbolic it has to be larger in size than ε₂ in both, and no such range is 0.05 eV wide. Within that stretch it comes nearest at 3.76 eV, where ε is −2.7 + 7.8i along a, −2.8 + 6.5i along b and 1.9 + 7.6i along c.", "The remaining notes are on the crystal's structure and ground state.", "The crystal's relaxation moved far from the starting structure."]}, "run_times": {"this_property": ["r²SCAN single point with independent-particle optics (12 atoms, 270 k-points, 135-point k-mesh for the optics, 168 bands, k·p interpolation between the k-points): 2.5 min on 4 vCPUs (AMD EPYC)."]}}